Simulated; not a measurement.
{"formula": "AgCr(SeO3)2", "space_group": "Pna2_1", "property": "electric field gradients and quadrupole couplings", "method": {"name": "r²SCAN+U (U = 1 eV on Cr)", "program": "dft", "known_error": "In our tests on 74 crystals, none a known magnet or with a U, 83 quadrupole couplings lay typically 10% from the measured ones, but small ones can be far off, and in four salts with nearly degenerate d orbitals Fe's Mössbauer splittings were mostly 1.6 to 3 times too large."}, "notes": ["The gradients are for atoms at rest. Vzz is the tensor's principal value of largest size. A coupling is the size of eQVzz/h, for the isotope's tabulated quadrupole moment Q (Stone, IAEA, INDC(NDS)-0833, 2021). A site's number counts its element's sites in the structure's order.", "The gradients are those of the magnetic state, whose order, uneven filling of the orbitals or slight distortion can give a site a gradient or an asymmetry that the structure's symmetry forbids. Where it makes a site's atoms differ, the largest is given. An NQR line leaves out the hyperfine field of that order, which would split it.", "The remaining notes are on the crystal's structure and ground state.", "In our tests on oxides, the gap in r²SCAN with a U missed measured ones by 0.5 eV on average, and was about as often too wide as too narrow.", "r²SCAN+U can choose the wrong magnetic order, or give one to a crystal that really has none."], "caution": "Some of these results are doubtful; see the notes after them.", "structure": {"cell": {"a": 13.837, "b": 5.229, "c": 7.608}, "sites": [["Ag", "4a", 0.1204, 0.1225, 0], ["Cr", "4a", 0.126, 0.792, 0.4876], ["Se", "4a", 0.0296, 0.305, 0.6732], ["Se", "4a", 0.2197, 0.2737, 0.3044], ["O", "4a", 0.0122, 0.5817, 0.5578], ["O", "4a", 0.0379, 0.0922, 0.5017], ["O", "4a", 0.0866, 0.7577, 0.2348], ["O", "4a", 0.1647, 0.8361, 0.7392], ["O", "4a", 0.2132, 0.4893, 0.4759], ["O", "4a", 0.2386, -0.0021, 0.4162]], "relaxed_in": "r²SCAN+U (U = 1 eV on Cr)", "starting_structure": "a guess, made by putting other elements into another crystal's structure, and relaxing or resizing it with learned potentials"}, "values": {"sites": {"Ag": {"Vzz_1e21_V_per_m2": -6.36, "asymmetry": 0.92}, "Cr": {"Vzz_1e21_V_per_m2": -1.45, "asymmetry": 0.44, "isotope": "53Cr", "quadrupole_coupling_size_MHz": 5.26, "highest_NQR_line_MHz": 2.71}, "Se1": {"Vzz_1e21_V_per_m2": -31.7, "asymmetry": 0.06}, "Se2": {"Vzz_1e21_V_per_m2": -31.2, "asymmetry": 0.08}, "O1": {"Vzz_1e21_V_per_m2": 14.2, "asymmetry": 0.45, "Vzz_axis": "towards a neighbouring Se", "isotope": "17O", "quadrupole_coupling_size_MHz": 8.8, "highest_NQR_line_MHz": 2.55}, "O2": {"Vzz_1e21_V_per_m2": 13.6, "asymmetry": 0.25, "Vzz_axis": "towards a neighbouring Se", "isotope": "17O", "quadrupole_coupling_size_MHz": 8.42, "highest_NQR_line_MHz": 2.5}, "O3": {"Vzz_1e21_V_per_m2": 14.1, "asymmetry": 0.3, "Vzz_axis": "towards a neighbouring Se", "isotope": "17O", "quadrupole_coupling_size_MHz": 8.72, "highest_NQR_line_MHz": 2.57}, "O4": {"Vzz_1e21_V_per_m2": 14.1, "asymmetry": 0.51, "Vzz_axis": "towards a neighbouring Se", "isotope": "17O", "quadrupole_coupling_size_MHz": 8.73, "highest_NQR_line_MHz": 2.51}, "O5": {"Vzz_1e21_V_per_m2": 13.6, "asymmetry": 0.37, "Vzz_axis": "towards a neighbouring Se", "isotope": "17O", "quadrupole_coupling_size_MHz": 8.45, "highest_NQR_line_MHz": 2.47}, "O6": {"Vzz_1e21_V_per_m2": 14.1, "asymmetry": 0.42, "Vzz_axis": "towards a neighbouring Se", "isotope": "17O", "quadrupole_coupling_size_MHz": 8.72, "highest_NQR_line_MHz": 2.53}}}, "ground_state": {"method": "r²SCAN+U", "program": "dft", "energy_above_hull_meV_per_atom": 0, "magnetic_order": "antiferromagnetic", "kind_of_order_is_decided_in_this_method": false}, "notes_on_the_results": {"notes": ["By Löwdin's projections, O1's p orbital along the axis of Vzz holds 1.40 electrons, and the two across it 1.79 each on average; O3's p orbital along the axis of Vzz holds 1.40 electrons, and the two across it 1.79 each on average; O4's p orbital along the axis of Vzz holds 1.40 electrons, and the two across it 1.79 each on average. These counts move charge from anions to cations, so they compare only between sites with like neighbours, and to about 0.03 electron. In our tests such counts followed large changes of a gradient, but not always those of about 10%.", "Where the asymmetry is near 1, Vzz's sign and axis say little.", "The remaining notes are on the crystal's structure and ground state.", "The magnetic order is undecided, since the lowest states are too close to rank with confidence.", "The gap depends on the order: in r²SCAN+U and on the same k-points, another state, with a net moment of 3.0 μB per formula unit, has a gap that is 0.31 eV narrower."]}, "run_times": {"this_property": ["r²SCAN+U single point with electric field gradients (40 atoms, 80 k-points, spin-polarised): 1.9 min on 16 vCPUs (AMD EPYC).", "r²SCAN+U single point (40 atoms, 80 k-points, spin-polarised): 6.5 min on 16 vCPUs (Intel Xeon).", "Together these used 2.2 vCPU-hours."]}}